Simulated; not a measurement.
{"formula": "C22H16N2O8", "space_group": "P-1", "property": "orbital make-up of the electronic states", "method": {"name": "r²SCAN+rVV10, with Löwdin's projections of the states", "program": "our DFT code", "known_error": "In our tests on 61 crystals, our DFT code and VASP agreed within 0.05 eV on a centre and 1 point on a share nine times in ten, but another choice of orbitals often changes a share by 10 to 60% of itself, and typically moves a centre by 0.1 eV, or by 0.3 for an early metal's d and 0.7 for a metal's p."}, "notes": ["Our DFT code projects the states on free atoms' orbitals, made orthogonal by Löwdin's method, and our own script averages over energy, so counts and shares are approximate.", "A shell's centre is the mean energy of the middle 80% of its filled states, over all its element's atoms, and its marks are the means around their 10% and 90% points. Its count includes its share of the bonds, so a formally empty shell has one too.", "Energies are from the valence-band top, and states are counted down to −12 eV. A shell may have gaps between its marks, so its centre is a mean and needn't be a level. Weight in a distant band can pull a mark far out, and the centre too.", "The shares of the highest filled and the lowest empty state are means over any states that are degenerate with them. Those within 0.3 eV can differ, since a flatter band nearby can outweigh that state.", "The rest of the states lies in shells that aren't named, such as most elements' outer s, or in no orbital, as between the atoms.", "The remaining notes are on the crystal's structure and ground state.", "In a crystal of molecules, the gap in r²SCAN+rVV10 was typically 35 to 45% narrower than by G₀W₀ in our tests."], "caution": "Some of these results are doubtful; see the notes after them.", "values": {"filled_shells": {"C 2p": {"electrons_per_atom": 2.6, "centre_eV": -4.8, "lower_mark_eV": -9.5, "upper_mark_eV": -0.9}, "H 1s": {"electrons_per_atom": 0.6, "centre_eV": -6.06, "lower_mark_eV": -9.7, "upper_mark_eV": -3.0}, "O 2p": {"electrons_per_atom": 4.7, "centre_eV": -2.85, "lower_mark_eV": -7.4, "upper_mark_eV": -0.3}, "N 2p": {"electrons_per_atom": 3.5, "centre_eV": -6.31, "lower_mark_eV": -10.6, "upper_mark_eV": -2.0}}, "shares_within_0.3_eV_of_the_valence_band_top_percent": {"O 2p": 65, "C 2p": 29, "N 2p": 4, "the rest": 2}, "shares_within_0.3_eV_of_the_conduction_band_bottom_percent": {"C 2p": 78, "N 2p": 19, "O 2p": 1, "the rest": 3}, "shares_of_the_highest_filled_state_percent": {"O 2p": 80, "C 2p": 16, "N 2p": 2, "the rest": 2}, "shares_of_the_lowest_empty_state_percent": {"C 2p": 77, "N 2p": 20, "O 2p": 1, "the rest": 3}}, "structure": {"cell": {"a": 3.702, "b": 11.035, "c": 11.984, "alpha": 113.19, "beta": 97.03, "gamma": 88.91}, "sites": [["C", "2i", 0.011, 0.0271, 0.0614], ["C", "2i", 0.0812, 0.5673, 0.426], ["C", "2i", 0.0984, 0.9682, 0.7392], ["C", "2i", 0.1128, 0.5553, 0.6284], ["C", "2i", 0.116, 0.0385, 0.8663], ["C", "2i", 0.1858, 0.6169, 0.5517], ["C", "2i", 0.2047, 0.6513, 0.3629], ["C", "2i", 0.2306, 0.0257, 0.6688], ["C", "2i", 0.2596, 0.1685, 0.9167], ["C", "2i", 0.266, 0.6327, 0.7611], ["C", "2i", 0.384, 0.2214, 0.8415], ["H", "2i", 0.0134, 0.1318, 0.3032], ["H", "2i", 0.0153, 0.5109, 0.809], ["H", "2i", 0.1303, 0.1251, 0.1131], ["H", "2i", 0.2363, 0.9734, 0.5713], ["H", "2i", 0.2824, 0.2278, 0.014], ["H", "2i", 0.3426, 0.7087, 0.5922], ["H", "2i", 0.4818, 0.1897, 0.6641], ["H", "2i", 0.4976, 0.6802, 0.1266], ["O", "2i", 0.1777, 0.606, 0.2473], ["O", "2i", 0.181, 0.5982, 0.8469], ["O", "2i", 0.3425, 0.7639, 0.4289], ["O", "2i", 0.4678, 0.7289, 0.7856], ["N", "2i", 0.3695, 0.1496, 0.7207]], "relaxed_in": "r²SCAN+rVV10", "starting_structure": "a measured one from the Crystallography Open Database"}, "ground_state": {"method": "r²SCAN+rVV10", "program": "our DFT code", "energy_above_hull_meV_per_atom": 208, "magnetic_order": "none"}, "notes_on_the_results": {"notes": ["What a shell has below the lowest energy that is counted, as in the 2s bands of N, O and F, is left out, so its count can be short. That limit may run through a band here, so the marks and centres of N 2p may depend on it.", "The remaining notes are on the crystal's structure and ground state.", "Its volume ends 6% smaller than in the measured structure from which it began. The calculation leaves out thermal and zero-point expansion."]}, "run_times": {"this_property": ["Our DFT code, r²SCAN+rVV10 single point with density of states (48 atoms, 63 k-points, 450-point k-mesh for the density of states): 1.7 min on 16 vCPUs (AMD EPYC)."]}}